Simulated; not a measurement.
{"formula": "PbSe", "space_group": "Fm-3m", "property": "Seebeck coefficient against doping and temperature", "of": {"carriers": "holes"}, "method": {"name": "Boltzmann equation at a constant relaxation time, on HSE06's bands with spin–orbit coupling, as our own script fitted them to its levels and r²SCAN's", "program": "The DFT code and BoltzTraP2 26.3.1", "known_error": "In our tests on five undoped semimetals at 300 K, it had the wrong sign in two, and missed the measured coefficients by 8 to 79 μV/K, while it gave another, Fe₂VAl, a false gap of about 1 eV. In our tests on 16 doped crystals with gaps under 1 eV in r²SCAN, it missed 66 measured coefficients by 20 μV/K in the median, and nine in ten by under 70."}, "notes": ["BoltzTraP2 interpolated the bands from 132 k-points that symmetry leaves distinct, and misses further points near the edges by about 1 meV.", "The undoped values hang on the gap, and the coefficient above all on the assumption that electrons and holes have the same relaxation time. At 300 K they hold only for a perfect crystal, since a real one's defects can outnumber so few carriers.", "Each mass is that of one parabolic band with as many holes and the same conductivity or Seebeck coefficient. Those are of the holes alone, and count the undoped crystal's own among them.", "While one sign of carrier conducts, the coefficient depends on how the relaxation time changes with energy, and not on its length. The second set of values has scattering in proportion to the density of states, which in doped crystals missed measurements by more, nearly always falling short, and sometimes had the wrong sign.", "Doping only moves the Fermi level in the static crystal's bands, which is crude at 10²¹ per cm³. Phonon drag and polarons are left out, and whether the crystal can be so doped or so heated isn't calculated.", "The remaining notes are on the crystal's structure and ground state.", "Without spin–orbit coupling, the gap in r²SCAN+rVV10 of a compound of Pb, Bi or Po can be far wider than the real one, as it is in PbTe and Bi₂Te₃.", "With spin–orbit coupling a gap in r²SCAN+rVV10 is usually too narrow, so it needn't be nearer the real one than the gap without."], "caution": "Some of these results are doubtful; see the notes after them.", "structure": {"cell": {"a": 6.14}, "sites": [["Pb", "4a", 0, 0, 0], ["Se", "4b", 0.5, 0.5, 0.5]], "relaxed_in": "r²SCAN+rVV10", "starting_structure": "a measured one from the Crystallography Open Database"}, "values": {"net_doping_per_cm3": [1e+18, 1e+19, 1e+20, 1e+21], "seebeck_coefficient_microvolt_per_K": {"300 K": [250, 115, 53, null], "600 K": [74, 200, 119, null], "900 K": [15, 154, 187, 118]}, "seebeck_coefficient_with_scattering_by_density_of_states_microvolt_per_K": {"300 K": [165, 39, -1, null], "600 K": [24, 87, 9, null], "900 K": [-19, 36, 31, 9]}, "conductivity_over_relaxation_time_1e18_per_ohm_m_s": {"300 K": [0.38, 2.9, 16, null], "600 K": [0.84, 2.4, 15, null], "900 K": [2.4, 2.9, 14, 99]}, "undoped_seebeck_coefficient_microvolt_per_K": {"300 K": -6, "600 K": -8, "900 K": -5}, "undoped_seebeck_coefficient_with_scattering_by_density_of_states_microvolt_per_K": {"300 K": -17, "600 K": -20, "900 K": -27}, "undoped_conductivity_over_relaxation_time_1e18_per_ohm_m_s": {"300 K": 0.077, "600 K": 0.81, "900 K": 2.4}, "undoped_carriers_of_each_sign_per_cm3": {"300 K": 9.5e+16, "600 K": 1.5e+18, "900 K": 6.2e+18}, "fermi_level_below_the_valence_band_top_eV": {"300 K": [-0.01, 0.08, 0.25, null], "600 K": [-0.06, 0.04, 0.23, null], "900 K": [-0.08, -0.02, 0.18, 0.48]}, "conductivity_mass_in_electron_masses": {"300 K": [0.075, 0.099, 0.18, null], "600 K": [0.11, 0.12, 0.19, null], "900 K": [0.16, 0.16, 0.2, 0.28]}, "seebeck_mass_in_electron_masses": {"300 K": [0.16, 0.2, 0.39, null], "600 K": [0.23, 0.26, 0.48, null], "900 K": [0.39, 0.41, 0.63, 1.5]}, "highest_power_factor_over_relaxation_time_1e10_W_per_m_K2_s": {"300 K": 33, "600 K": 85, "900 K": 140}, "doping_at_that_power_factor_per_cm3": {"300 K": 9e+20, "600 K": 1e+21, "900 K": 1e+21}, "seebeck_coefficient_at_that_power_factor_microvolt_per_K": {"300 K": 59, "600 K": 92, "900 K": 118}, "with_a_coefficient_of_at_least_100_microvolt_per_K": {"highest_power_factor_over_relaxation_time_1e10_W_per_m_K2_s": {"300 K": 3.8, "600 K": 79}, "doping_at_that_power_factor_per_cm3": {"300 K": 1e+19, "600 K": 7e+20}, "seebeck_coefficient_at_that_power_factor_microvolt_per_K": {"300 K": 101, "600 K": 100}}, "gap_of_these_bands_eV": 0.14}, "ground_state": {"method": "r²SCAN+rVV10", "program": "dft", "energy_above_hull_meV_per_atom": 0, "magnetic_order": "none"}, "notes_on_the_results": {"notes": ["The bands are r²SCAN's, corrected by a fit to HSE06's own levels at 58 k-points. Near the edges the fit misses a point that is left out of it by about 3 meV, on average.", "The bands have a gap of 0.14 eV, against a gap of 0.05 eV in r²SCAN with spin–orbit coupling. A narrow gap or an overlap can change much with the method, and these results with it.", "Within 0.3 eV of their top, the valence bands have maxima at L (4 valleys). Valleys with a barrier of under 15 meV between them count as one.", "The undoped crystal's own electrons and holes change the coefficient by 10 μV/K or more up to 10¹⁹ per cm³ at 600 K and up to 10¹⁹ at 900 K, and the second set's often at heavier doping and lower temperature too. Those values hang on the gap, and on giving electrons and holes the same relaxation time.", "A null Seebeck coefficient at one doping is where the Fermi level would lie over 0.5 eV beyond the gap, which wasn't calculated.", "The highest power factor is sought among the dopings of 10¹⁷ to 10²¹ per cm³ that give the coefficient the carriers' own sign, and leave the Fermi level within 0.5 eV of the gap. At 300, 600 and 900 K it is still rising at one of those limits. At 300 and 600 K its coefficient is under 100 μV/K in size, so the carriers' own conduction of heat would leave a poor thermoelectric.", "The remaining notes are on the crystal's structure and ground state.", "An estimate puts this formula's other structure higher. It rests on a stored DFT result in the DFT code's r²SCAN+rVV10."]}, "run_times": {"this_property": ["r²SCAN single point, 2 runs (2 atoms): 1 s (6×6×6 k-mesh) and 2 s (9×9×9 k-mesh) on 4 vCPUs (Intel Xeon).", "r²SCAN single point with band energies, 2 runs (2 atoms, 7×7×7 k-mesh): 2 s (bands at 73 k-points) and 2 s (bands at 3 k-points) on 4 vCPUs (Intel Xeon).", "r²SCAN+SOC single point with band energies, 5 runs (2 atoms, 7×7×7 k-mesh): from 6 s (bands at 8 k-points) to 15 s (bands at 96 k-points) on 4 vCPUs (AMD EPYC), summing to 43 s.", "Gaussian-process model of a hybrid's correction to the bands, 3 runs: 1 s each on 4 vCPUs (AMD EPYC), summing to 3 s.", "HSE06+SOC single point with band energies, 2 runs (2 atoms, 5×5×5 k-mesh, light settings): 2.3 min (bands at 20 k-points) and 3.0 min (bands at 28 k-points) on 16 vCPUs (AMD EPYC).", "BoltzTraP2, band interpolation and Boltzmann transport (2 atoms, 2 bands, 132 irreducible k-points): 12 s on 4 vCPUs (AMD EPYC).", "BoltzTraP2, band interpolation and search for valleys (2 atoms, 2 bands, 132 irreducible k-points): 12 s on 4 vCPUs (AMD EPYC).", "Together these used 90 vCPU-minutes."]}}